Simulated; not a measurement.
{"formula": "Ti2Ta2Pt", "space_group": "I4/mmm", "property": "orbital make-up of the electronic states", "method": {"name": "r²SCAN, with Löwdin's projections of the states", "program": "our DFT code", "known_error": "In our tests on 61 crystals, our DFT code and VASP agreed within 0.05 eV on a centre and 1 point on a share nine times in ten, but another choice of orbitals often changes a share by 10 to 60% of itself, and typically moves a centre by 0.1 eV, or by 0.3 for an early metal's d and 0.7 for a metal's p."}, "notes": ["Our DFT code projects the states on free atoms' orbitals, made orthogonal by Löwdin's method, and our own script averages over energy, so counts and shares are approximate.", "A shell's centre is the mean energy of the middle 80% of its filled states, over all its element's atoms, and its marks are the means around their 10% and 90% points. Its count includes its share of the bonds, so a formally empty shell has one too.", "Energies are from the Fermi level, and states are counted down to −12 eV, or −17 for Ti 3d and Ta 5d. A shell may have gaps between its marks, so its centre is a mean and needn't be a level. Weight in a distant band can pull a mark far out, and the centre too.", "Densities of states are of both spins, and are converged to about 5%, except beside narrow peaks and in dips. Those at the Fermi level are averaged over about 0.1 eV, so beside a steep edge they take in its tail.", "The rest of the states lies in shells that aren't named, such as most elements' outer s, or in no orbital, as between the atoms. Most metals' empty p shells aren't projected on, so their neighbours' counts and shares take in part of that weight.", "These states are calculated without spin–orbit coupling, which would split Pt 5d and Ta 5d."], "structure": {"cell": {"a": 3.228, "c": 16.019}, "sites": [["Ti", "4e", 0, 0, 0.4034], ["Ta", "4e", 0, 0, 0.1993], ["Pt", "2a", 0, 0, 0]], "relaxed_in": "r²SCAN", "starting_structure": "a calculated one from the Alexandria database"}, "values": {"filled_shells": {"Ti 3d": {"electrons_per_atom": 2.8, "centre_eV": -1.71, "lower_mark_eV": -4.5, "upper_mark_eV": -0.3}, "Ta 5d": {"electrons_per_atom": 4.1, "centre_eV": -1.7, "lower_mark_eV": -3.7, "upper_mark_eV": -0.4}, "Pt 5d": {"electrons_per_atom": 8.9, "centre_eV": -4.04, "lower_mark_eV": -5.1, "upper_mark_eV": -2.2}}, "states_at_the_fermi_level_per_eV_per_atom": 0.81, "mean_states_per_eV_per_atom_in_ranges_from_the_fermi_level": {"−1.5 to 0 eV": 1.18, "−0.3 to 0 eV": 1.04, "0 to 0.3 eV": 0.7, "0 to 1.5 eV": 0.93}, "shares_at_the_fermi_level_percent": {"Ta 5d": 41, "Ti 3d": 39, "Pt 5d": 5, "the rest": 16}, "states_at_the_fermi_level_per_eV_per_atom_of_its_element": {"Ti 3d": 0.79, "Ta 5d": 0.82, "Pt 5d": 0.19}}, "ground_state": {"method": "r²SCAN", "program": "our DFT code", "energy_above_hull_meV_per_atom": 65, "magnetic_order": "none"}, "notes_on_the_results": {"notes": ["Within 1.5 eV of the Fermi level the density of states, per eV and atom and averaged over about 0.1 eV, is highest (1.61) at −1.00 eV. It stays above half of that from −1.33 to +0.03 eV. Within 1.5 eV of the Fermi level it is lowest (0.62) at +0.45 eV."]}, "run_times": {"this_property": ["Our DFT code, r²SCAN single point with density of states (5 atoms, 11×11×11 k-mesh, 21×21×21 k-mesh for the density of states): 15 s on 16 vCPUs (AMD EPYC)."]}}